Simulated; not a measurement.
{"formula": "CsYbInSe3", "space_group": "Cmcm", "property": "orbital make-up of the electronic states", "method": {"name": "r²SCAN+rVV10, with Löwdin's projections of the states", "program": "our DFT code", "known_error": "In our tests on 61 crystals, our DFT code and VASP agreed within 0.05 eV on a centre and 1 point on a share nine times in ten, but another choice of orbitals often changes a share by 10 to 60% of itself, and typically moves a centre by 0.1 eV, or by 0.3 for an early metal's d and 0.7 for a metal's p."}, "notes": ["Our DFT code projects the states on free atoms' orbitals, made orthogonal by Löwdin's method, and our own script averages over energy, so counts and shares are approximate.", "A shell's centre is the mean energy of the middle 80% of its filled states, over all its element's atoms, and its marks are the means around their 10% and 90% points. Its count includes its share of the bonds, so a formally empty shell has one too.", "Densities of states are of both spins, and are converged to about 5%, except beside narrow peaks and in dips. Those at the Fermi level are averaged over about 0.1 eV, so beside a steep edge they take in its tail.", "The empty d shell of Cs isn't projected on, though those of Ca, Sr and Ba are. So the other atoms' figures take in part of that weight, and can read up to about a fifth higher than they would beside one of those three.", "The rest of the states lies in shells that aren't named, such as most elements' outer s, or in no orbital, as between the atoms. Most metals' empty p shells aren't projected on, so their neighbours' counts and shares take in part of that weight.", "The d shell of Yb is wide enough to take in part of the neighbours' states, so its weight in the filled states and at the Fermi level can be too high.", "The remaining notes are on the crystal's structure and ground state.", "r²SCAN binds trivalent Yb too weakly, by about 0.6 eV for each Yb atom beyond its usual error, and divalent YbCl₂ by 0.4, in our tests against measurement."], "caution": "The crystal's structure or ground state is in some doubt; see the notes after the results.", "structure": {"cell": {"a": 4.326, "b": 15.955, "c": 11.176}, "sites": [["Cs", "4c", 0, 0.2567, 0.25], ["Yb", "4a", 0, 0, 0], ["In", "4c", 0, 0.5388, 0.25], ["Se", "4c", 0, 0.9401, 0.25], ["Se", "8f", 0, 0.3788, 0.5538]], "relaxed_in": "r²SCAN+rVV10", "starting_structure": "a calculated one from the Open Quantum Materials Database"}, "values": {"filled_shells": {"Cs 5p": {"electrons_per_atom": 6.0, "centre_eV": -10.08, "lower_mark_eV": -10.3, "upper_mark_eV": -9.9}, "Yb 5d": {"electrons_per_atom": 1.6, "centre_eV": null, "lower_mark_eV": null, "upper_mark_eV": -3.1}, "Yb 4f": {"electrons_per_atom": 13.8, "centre_eV": -0.3, "lower_mark_eV": -0.4, "upper_mark_eV": -0.2}, "In 5s": {"electrons_per_atom": 1.0, "centre_eV": -7.84, "lower_mark_eV": -14.4, "upper_mark_eV": -4.7}, "In 5p": {"electrons_per_atom": 1.6, "centre_eV": null, "lower_mark_eV": null, "upper_mark_eV": -3.6}, "Se 4p": {"electrons_per_atom": 4.7, "centre_eV": -3.79, "lower_mark_eV": -5.8, "upper_mark_eV": -2.7}}, "states_at_the_fermi_level_per_eV_per_atom": null, "mean_states_per_eV_per_atom_in_ranges_from_the_fermi_level": {"−1.5 to 0 eV": 1.56, "−0.3 to 0 eV": null, "0 to 0.3 eV": 0.2, "0 to 1.5 eV": 0.24}, "shares_at_the_fermi_level_percent": {"Yb 4f": 87, "Se 4p": 5, "In 5s": 4, "In 5p": 1, "Yb 5d": 1, "the rest": 2}, "states_at_the_fermi_level_per_eV_per_atom_of_its_element": null}, "ground_state": {"method": "r²SCAN+rVV10", "program": "our DFT code", "energy_above_hull_meV_per_atom": 55, "magnetic_order": "ferromagnetic", "kind_of_order_is_decided_in_this_method": false}, "notes_on_the_results": {"notes": ["Part of Yb 5d lies far down, among the s bands, which pull its lower mark down to −14.1 eV, and can pull its centre too, which comes out at −6.45 eV, so neither is given as a value.", "Part of In 5p lies far down, among the s bands, which pull its lower mark down to −14.1 eV, and can pull its centre too, which comes out at −6.79 eV, so neither is given as a value.", "Energies are from the Fermi level, and states are counted down to −12 eV, or −17 for Cs 5p, Yb 5d, In 5s, In 5p and Se 4p. A shell may have gaps between its marks, so its centre is a mean and needn't be a level. Weight in a distant band can pull a mark far out, and the centre too.", "No value is given for the states at the Fermi level, since the states vary too steeply with energy there for an average to describe them.", "No value is given for the mean density of states from −0.3 to 0 eV, since the k-mesh may be too coarse for it.", "Within 1.5 eV of the Fermi level the density of states, per eV and atom and averaged over about 0.1 eV, is highest (7.72) at −0.30 eV. It stays above half of that from −0.42 to −0.18 eV. Unaveraged, it is under 0.002, as in a gap or a very light band, from about −2.37 to −0.57 eV.", "These states are calculated without spin–orbit coupling, which would split Cs 5p, In 5p, Se 4p and Yb 4f.", "The remaining notes are on the crystal's structure and ground state.", "The magnetic order is undecided, since no order with opposed spins was tried. DFT often gives a metal weak moments that the real one lacks, so this one's may not be real.", "r²SCAN puts ytterbium's filled 4f states too high, which often closes a gap, and then makes its magnetic order unreliable. In that functional the crystal's electrons nearly fill whole bands, so the real one may well be a semiconductor.", "Its moment on Yb probably comes from its 4f states lying too high, since divalent Yb has none."]}, "run_times": {"this_property": ["Our DFT code, r²SCAN+rVV10 single point with density of states (12 atoms, 324 k-points, 1,536-point k-mesh for the density of states, spin-polarised): 5.6 min on 16 vCPUs (Intel Xeon)."]}}